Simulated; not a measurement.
{"formula": "Na3La2US6", "space_group": "C2/m", "property": "refractive index and optical absorption", "method": {"name": "r²SCAN by independent particles, moved to HSE06's gap, without excitons, local fields, phonons or spin–orbit coupling", "program": "dft", "known_error": "We have no test on magnets, and in our tests on 54 other crystals with direct gaps over 1.2 eV, it missed the refractive index measured below the gap by 3% on average."}, "notes": ["Spin–orbit coupling, which is left out, splits a partly filled f shell, and may change the gap and this spectrum markedly.", "The onsets share the error of HSE06's gap. We have no test on such magnets, and in our tests on four magnetic dioxides of actinides HSE06 missed the measured gap by 0.3 eV on average.", "The remaining notes are on the crystal's structure and ground state.", "A partly filled 5f shell has several states in r²SCAN, and a calculation can end in one that is up to 0.1 eV per atom above the lowest, with another gap and another ranking of the magnetic orders.", "The ground state's moments on uranium are the spins alone, without the orbital moments that spin–orbit coupling brings. The real moments on uranium, and their order, may be quite different, or they may vanish.", "r²SCAN puts the filled 5f levels of uranium too high and the empty ones too low, so the real gap may be much wider than r²SCAN's.", "With spin–orbit coupling a gap in r²SCAN is usually too narrow, so it needn't be nearer the real one than the gap without.", "r²SCAN can choose the wrong magnetic order, or give one to a crystal that really has none."], "structure": {"cell": {"a": 17.929, "b": 4.183, "c": 8.202, "beta": 101.59}, "sites": [["Na", "2a", 0, 0, 0], ["Na", "4i", 0.3334, 0, 0.6678], ["La", "4i", 0.3342, 0, 0.169], ["U", "2c", 0, 0, 0.5], ["S", "4i", 0.1611, 0, 0.5855], ["S", "4i", 0.1691, 0, 0.0765], ["S", "4i", 0.4985, 0, 0.2642]], "relaxed_in": "r²SCAN", "starting_structure": "a calculated one from the Alexandria database"}, "values": {"refractive_index_at_long_wavelengths": 2.39, "electronic_permittivity": 5.73, "refractive_index_at_589_nm": 2.04, "refractive_index_at_589_nm_by_polarisation": {"at 47° from a": 1.78, "at 22° from b": 2.14, "at 41° from c": 2.22}, "birefringence_at_long_wavelengths": 0.385, "birefringence_at_589_nm": 0.438, "abbe_number": null, "onset_of_direct_absorption_at_1_per_μm_eV": 1.26, "onset_above_band_gap_eV": 0.04, "onset_of_direct_absorption_at_10_per_μm_eV": 1.81, "direct_absorption_at_589_nm_per_μm": 9.9, "efficiency_of_an_ideal_solar_cell_0.5_μm_thick_by_direct_absorption_percent": 31.3}, "ground_state": {"method": "r²SCAN", "program": "dft", "energy_above_hull_meV_per_atom": 5, "magnetic_order": "antiferromagnetic"}, "notes_on_the_results": {"notes": ["Every transition is moved up by 0.73 eV, which makes the least direct gap 1.23 eV, as in HSE06. That is also its band gap, to within 0.02 eV.", "The transition across r²SCAN's least direct gap is weak: its Kane energy 2|p|²/m is 0.03 eV, as a mean over polarisations. The first transition at that point whose mean Kane energy is 1 eV or more lies 2.90 eV higher.", "Some polarisation reaches 1 per μm at 1.24 eV, and at 1.67 eV all of them do, a spread of 0.43 eV. The first polarisation lies at 14° from b and the last at 36° from c, 84° apart.", "Up to 8 eV, the mean ε₂, smoothed by 0.1 eV, has peaks of 2.9 at 1.9 eV, 0.84 at 2.8 eV, 6.1 at 5.6 eV and 8.5 at 7.8 eV.", "Light of 589 nm lies above the direct gap, so the index there is the real part of a complex one, which we haven't tested and which can change fast with the wavelength. The mean index doesn't rise from 656 nm to 486, where it is 2.41 and 2.20, so it has no Abbe number.", "Sunlight (AM1.5G) offers 39.1 mA/cm² above the band gap of 1.22 eV, of which a film 500 nm thick on a mirror, with no reflection at its front, absorbs 36.8. With only the radiative loss of a perfect absorber with that gap, a film's efficiency would be 31.3%. That is as uncertain as the absorption near the edge.", "The shift exceeds the gap that it corrects, so the strength of the absorption near the edge is uncertain. Where that absorption is strong, the index is uncertain too, even at long wavelengths. In a magnet one shift for all transitions is crude, and those within an ion's own shell, which colour many such crystals, are missing. Its magnetic order, with its orbitals, has less symmetry than the given structure, and so adds to any difference between polarisations. Domains, or warmth, would average that part out. With uranium, spin–orbit coupling could lower the edge by anything from almost nothing to about 1.2 eV, and no value from this spectrum is corrected for that. If p, d or f levels of uranium form a band edge, spin–orbit coupling mixes them, which can brighten a weak or forbidden transition, though not one that parity forbids, and can shrink the spread between polarisations. r²SCAN misplaces the f levels of La and uranium, so the transitions from or to them are unreliable."]}, "run_times": {"this_property": ["HSE06 single point with band energies, 2 runs (24 atoms, 18 k-points, bands at 6 k-points, spin-polarised): 14 to 22 min each on 32 vCPUs (AMD EPYC).", "PBEsol+U single point, with its SCF unconverged (24 atoms, 8 k-points, spin-polarised): 9.8 min on 4 vCPUs (Intel Xeon).", "PBEsol+U single point, 2 runs (24 atoms, 8 k-points, spin-polarised): 22 s to 11 min each on 4 vCPUs (Intel Xeon).", "PBEsol+U search for the lowest filling of the orbitals (24 atoms, 8 k-points, spin-polarised, light settings): 8.7 min on 4 vCPUs (Intel Xeon).", "r²SCAN single point with independent-particle optics, with its SCF unconverged, 4 runs (24 atoms, 96 k-points, spin-polarised): from 8.3 min (182 empty bands) to 18 min (1 k-point for the optics, 108 empty bands) on 16 vCPUs (Intel Xeon), summing to 48 min.", "r²SCAN single point with independent-particle optics (24 atoms, 96 k-points, 182 empty bands, k·p interpolation between the k-points, spin-polarised): 63 min on 32 vCPUs (Intel Xeon).", "r²SCAN single point with independent-particle optics (24 atoms, 96 k-points, 1 k-point for the optics, 108 empty bands, spin-polarised): 34 min on 16 vCPUs (Intel Xeon).", "Together these used 77 vCPU-hours."]}}